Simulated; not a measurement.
{"formula": "NaYb2OsO6", "space_group": "Pmn2_1", "property": "effective masses", "method": {"name": "r²SCAN without spin–orbit coupling or phonons, as the bare bands' conductivity masses, averaged over each edge's carriers at 300 K", "program": "The DFT code and BoltzTraP2 26.3.1"}, "notes": ["A carrier's mass is the harmonic mean over directions.", "The distance to the next band is the least at one k-point, among the states within 0.1 eV of the edge.", "A density-of-states mass is that of one band with both spins which would hold as many carriers.", "Spin–orbit coupling on its heavy atoms can change the masses markedly.", "The moments are held in their order, which a real crystal may have lost at 300 K. Another order, even of nearly the same energy, can halve or double a heavy mass.", "Coordinates of k are in the reciprocal axes of the conventional cell.", "The remaining notes are on the crystal's structure and ground state.", "r²SCAN binds trivalent Yb too weakly, by about 0.6 eV for each Yb atom beyond its usual error, and divalent YbCl₂ by 0.4, in our tests against measurement. It also puts Yb's filled 4f levels too high, which narrows the gap of a compound of divalent Yb or closes it.", "Beside the open 4f shell of trivalent Ce, Eu or Yb, the gap in r²SCAN usually opens at the 4f levels, and was 4 to 8 times too narrow in our tests on five oxides.", "The magnetic orders were compared without spin–orbit coupling, which is strong on Os, and can change which is lowest.", "r²SCAN can choose the wrong magnetic order, or give one to a crystal that really has none."], "caution": "Some of these results are doubtful; see the notes after them.", "values": {"electron_mass_mₑ": 15, "electron_masses_by_direction_mₑ": {"along c": 9.1, "along b": 21, "along a": 27}, "electron_density_of_states_mass_mₑ": 14, "effective_density_of_conduction_states_at_300_K_per_cm3": 1.4e+21, "conduction_bottom_at": "near k = (0.04, 0, 0.3)", "distance_to_the_next_conduction_band_of_its_spin_eV": 0.0, "distance_to_the_conduction_bottom_of_the_other_spin_eV": 0.7, "hole_mass_mₑ": 4.2, "hole_masses_by_direction_mₑ": {"along a": 3.5, "along c": 4.5, "along b": 4.8}, "hole_density_of_states_mass_mₑ": 4.4, "effective_density_of_valence_states_at_300_K_per_cm3": 2.3e+20, "valence_top_at": "zone-boundary point k = (0.5, 0, 0.5)", "distance_to_the_next_valence_band_of_its_spin_eV": 0.0, "distance_to_the_valence_top_of_the_other_spin_eV": 0.92}, "structure": {"cell": {"a": 8.857, "b": 5.626, "c": 5.34}, "sites": [["Na", "2a", 0, 0.2176, 0], ["Yb", "4b", 0.2051, 0.7453, 0.0744], ["Os", "2a", 0, 0.7584, 0.576], ["O", "2a", 0, 0.5827, 0.8892], ["O", "2a", 0, 0.9273, 0.2635], ["O", "4b", 0.1537, 0.9676, 0.7308], ["O", "4b", 0.1583, 0.5532, 0.4346]], "relaxed_in": "r²SCAN", "starting_structure": "a guess, made by putting other elements into another crystal's structure, and relaxing or resizing it with learned potentials"}, "ground_state": {"method": "r²SCAN", "program": "dft", "energy_above_hull_meV_per_atom": 22, "magnetic_order": "ferrimagnetic"}, "notes_on_the_results": {"notes": ["Two bands of one spin meet at the valence top, to within 5 meV.", "HSE06 puts the conduction bottom at Γ, so the electrons' masses may differ from these.", "HSE06 puts the valence top at zone-boundary point k = (0, 0.5, 0.5), so the holes' masses may differ from these.", "The gap of these bands, 0.29 eV, is well under HSE06's, 2.41, but HSE06 can overstate the gaps of such compounds, so either may be the nearer.", "The real crystal may be a metal, without these band edges.", "The remaining notes are on the crystal's structure and ground state.", "The crystal's relaxation began in space group P2_1/c with 20 atoms in the primitive cell, and didn't keep that symmetry.", "Started from a learned potential's guess instead, DFT relaxes the crystal into another form, with space group P2_1/c and 12.10 Å³ per atom, which is 5 meV per atom lower."], "on_the_method": {"known_error": "We have no test on magnets or on bands as narrow as its electrons' and holes', whose masses depend strongly on the functional, and whose real carriers often hop as small polarons."}}, "run_times": {"this_property": ["r²SCAN single point with band energies, 6 runs (20 atoms, 150 k-points, spin-polarised): from 42 s (bands at 1 k-point) to 6.2 min (bands at 292 k-points) on 16 vCPUs (Intel Xeon), summing to 17 min.", "BoltzTraP2, band interpolation and Boltzmann transport (20 atoms, 10 bands, 579 irreducible k-points): 10 s on 4 vCPUs (AMD EPYC).", "Together these used 4.5 vCPU-hours."]}}